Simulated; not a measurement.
{"formula": "BiAuOTe", "space_group": "P4/nmm", "property": "Mössbauer parameters", "of": {"nucleus": "197Au"}, "method": {"name": "r²SCAN", "program": "dft", "known_error": "Those of linear gold(I) were 11 to 38% too small, and those of square-planar gold(III) up to 1.9 mm/s off, most of all where the measured one is near zero."}, "notes": ["Spin–orbit coupling is left out, which can move the gradients at and beside Bi, Au and Te. In our tests it moved some heavy elements' by next to nothing, and Bi's in Bi₂Se₃ by over half.", "The line was fitted to shifts from −1.47 to +2.45 mm/s, so one outside that range may be further off.", "The remaining notes are on the crystal's structure and ground state.", "The ground state's two gaps alone don't show whether spin–orbit coupling has inverted the bands.", "Without spin–orbit coupling, the gap in r²SCAN of a compound of Pb, Bi or Po can be far wider than the real one, as it is in PbTe and Bi₂Te₃.", "With spin–orbit coupling a gap in r²SCAN is usually too narrow, unless the bands are inverted, so it needn't be nearer the real one than the gap without."], "structure": {"origin_choice": 2, "cell": {"a": 4.054, "c": 10.251}, "sites": [["Bi", "2c", 0.25, 0.25, 0.3812], ["Au", "2a", 0.75, 0.25, 0], ["O", "2b", 0.75, 0.25, 0.5], ["Te", "2c", 0.25, 0.25, 0.795]], "relaxed_in": "r²SCAN", "starting_structure": "a calculated one from the Open Quantum Materials Database"}, "values": {"sites": {"Au": {"isomer_shift_mm_per_s": null, "quadrupole_splitting_mm_per_s": 0.21, "Vzz_1e21_V_per_m2": 2.01, "asymmetry": 0, "Vzz_axis": "along c"}}}, "ground_state": {"method": "r²SCAN", "program": "dft", "energy_above_hull_meV_per_atom": 99, "magnetic_order": "none"}, "notes_on_the_results": {"notes": ["The parameters are for atoms at rest. Velocities are for the γ ray of 77.3 keV. The splitting has the sign of eQVzz, for the ground level's tabulated quadrupole moment Q of +547 mb (Stone, IAEA, INDC(NDS)-0833, 2021).", "At Au the isomer shift comes out as −1.74 mm/s.", "By Löwdin's projections in the DFT code, Au's d orbitals hold 9.79 electrons, and dxy + dx²−y² − (dxz + dyz)/2 − dz² is 0.00, with z along the axis of Vzz. These counts move charge from anions to cations, so they compare only between sites with like neighbours, and to about 0.03 electron. A positive imbalance makes Vzz more positive, but uneven p orbitals, which aren't counted, often outweigh it.", "The isomer shift is against a source in Pt, from the density at the nucleus by a straight line that is fitted to the measured shifts of 12 sites. It misses those by nearly a fifth of their range, so the shift isn't given as a value."]}, "run_times": {"this_property": ["r²SCAN single point with electric field gradients (8 atoms, 256 k-points): 18 s on 4 vCPUs (Intel Xeon).", "r²SCAN single point (8 atoms, 256 k-points): 13 s on 4 vCPUs (AMD EPYC).", "Together these used 2.1 vCPU-minutes."]}}